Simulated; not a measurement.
{"formula": "CsRhNpS3", "space_group": "P2_1/m", "property": "band gap", "method": {"name": "HSE06, without phonons or spin–orbit coupling", "program": "dft", "known_error": "In our tests HSE06 left no gap in two magnets that are measured to have one of about 1 eV or more."}, "notes": ["The calculation keeps the crystal's symmetry, so it could miss a gap that needs orbitals or charges to order, or atoms to pair.", "Spin–orbit coupling, which is left out, can open a gap in a partly filled 4d or 5d shell.", "The remaining notes are on the crystal's structure and ground state.", "A partly filled 5f shell has several states in r²SCAN, and a calculation can end in one that is up to 0.1 eV per atom above the lowest, with another gap and another ranking of the magnetic orders.", "The ground state's moments on neptunium are the spins alone, without the orbital moments that spin–orbit coupling brings. The real moments on neptunium, and their order, may be quite different, or they may vanish.", "r²SCAN puts the filled 5f levels of neptunium too high and the empty ones too low, which can close a gap.", "r²SCAN+rVV10 can give a metal moments that are too large, or that the real one lacks, and can choose the wrong order."], "values": {"band_gap_eV": 0.0}, "structure": {"cell": {"a": 9.244, "b": 4.026, "c": 9.523, "beta": 110.57}, "sites": [["Cs", "2e", 0.2078, 0.25, 0.248], ["Rh", "2e", 0.0801, 0.25, 0.5918], ["Np", "2e", 0.6788, 0.25, 0.1525], ["S", "2e", 0.1318, 0.25, 0.8587], ["S", "2e", 0.5295, 0.25, 0.8479], ["S", "2e", 0.8152, 0.25, 0.4519]], "relaxed_in": "r²SCAN+rVV10", "starting_structure": "a calculated one from the Alexandria database"}, "ground_state": {"method": "r²SCAN+rVV10", "program": "dft", "energy_above_hull_meV_per_atom": 75, "band_gap_eV": 0.0, "band_gap_with_spin_orbit_eV": 0.0, "magnetic_order": "antiferromagnetic"}, "run_times": {"this_property": ["HSE06 single point with band energies, 2 runs (24 atoms, 18 k-points, bands at 9 k-points, spin-polarised): 25 to 28 min each on 32 vCPUs.", "PBEsol+U single point, 9 runs (24 atoms, 6 k-points, spin-polarised): 77 s to 7.6 min each on 4 vCPUs (Intel Xeon), summing to 31 min.", "PBEsol+U search for the lowest filling of the orbitals (24 atoms, 6 k-points, spin-polarised, light settings): 2.0 min on 4 vCPUs (Intel Xeon).", "Together these used 30 vCPU-hours."]}}